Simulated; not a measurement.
{"formula": "RhCu3", "space_group": "C2/m", "property": "electric field gradients and quadrupole couplings", "method": {"name": "r²SCAN", "program": "dft", "known_error": "In our tests on 74 crystals, none a known magnet or with a U, 83 quadrupole couplings lay typically 10% from the measured ones, but small ones can be far off, and in four salts with nearly degenerate d orbitals Fe's Mössbauer splittings were mostly 1.6 to 3 times too large."}, "notes": ["The gradients are for atoms at rest. Vzz is the tensor's principal value of largest size. A coupling is the size of eQVzz/h, for the isotope's tabulated quadrupole moment Q (Stone, IAEA, INDC(NDS)-0833, 2021). A site's number counts its element's sites in the structure's order.", "The gradients are those of the magnetic state, whose order, uneven filling of the orbitals or slight distortion can give a site a gradient or an asymmetry that the structure's symmetry forbids. Where it makes a site's atoms differ, the largest is given. An NQR line leaves out the hyperfine field of that order, which would split it."], "caution": "Some of these results are doubtful; see the notes after them.", "values": {"sites": {"Rh": {"Vzz_1e21_V_per_m2": 2.93, "asymmetry": 0.67}, "Cu1": {"Vzz_1e21_V_per_m2": -1.16, "asymmetry": 0.85, "Vzz_axis": "at 67° to its shortest bond (to Cu)", "isotope": "63Cu", "quadrupole_coupling_size_MHz": 6.19, "highest_NQR_line_MHz": 3.45}, "Cu2": {"Vzz_1e21_V_per_m2": 1.23, "asymmetry": 0.99, "isotope": "63Cu", "quadrupole_coupling_size_MHz": 6.56, "highest_NQR_line_MHz": 3.78}}}, "structure": {"cell": {"a": 8.589, "b": 2.596, "c": 4.453, "beta": 101.24}, "sites": [["Rh", "2a", 0, 0, 0], ["Cu", "2d", 0, 0.5, 0.5], ["Cu", "4i", 0.2479, 0, 0.7449]], "relaxed_in": "r²SCAN", "starting_structure": "a calculated one from the Alexandria database"}, "ground_state": {"method": "r²SCAN", "program": "dft", "energy_above_hull_meV_per_atom": 37, "magnetic_order": "antiferromagnetic", "kind_of_order_is_decided_in_this_method": false}, "notes_on_the_results": {"notes": ["By Löwdin's projections, Cu1's d orbitals hold 9.74 electrons, and dxy + dx²−y² − (dxz + dyz)/2 − dz² is +0.04, with z along the axis of Vzz; Cu2's d orbitals hold 9.78 electrons, and dxy + dx²−y² − (dxz + dyz)/2 − dz² is 0.00, with z along the axis of Vzz. These counts move charge from anions to cations, so they compare only between sites with like neighbours, and to about 0.03 electron. A positive imbalance makes Vzz more positive, but uneven p orbitals, which aren't counted, often outweigh it.", "At Rh, a coarser mesh of k-points may change the gradient by up to a quarter, or by 0.04 × 10²¹ V/m² where it is small.", "Where the asymmetry is near 1, Vzz's sign and axis say little.", "The remaining notes are on the crystal's structure and ground state.", "Another structure of this formula, one from Alexandria in space group Pnma, lies 28 meV per atom below the crystal.", "The magnetic order is undecided, since the lowest states are too close to rank with confidence. DFT often gives a metal weak moments that the real one lacks, so this one's may not be real.", "The ground state leaves out spin–orbit coupling, which is strong on Rh, and can change or remove the moments, and with them the order and any gap."]}, "run_times": {"this_property": ["r²SCAN single point with electric field gradients, 2 runs (8 atoms, spin-polarised): 98 s (1,920 k-points) and 2.6 min (4,320 k-points) on 16 vCPUs (Intel Xeon).", "r²SCAN single point (8 atoms, 2,592 k-points, spin-polarised): 2.6 min on 16 vCPUs (Intel Xeon).", "Together these used 1.8 vCPU-hours."]}}